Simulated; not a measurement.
{"formula": "Pd3Ge", "space_group": "I4/mcm", "property": "Bader charges", "method": {"name": "r²SCAN, with Bader's analysis of the density", "program": "our DFT code", "known_error": "In our tests on over 100 crystals, our DFT code's and VASP's mean charges of an element differed by 0.01 e in the median, and by about 0.3 e at most, in perchlorates, where our DFT code's match a calculation with all the electrons."}, "notes": ["A Bader charge is not an oxidation state: in a salt it's usually smaller, and in an alloy it also counts how the atoms share the space.", "Our own script averages the atoms' charges, and gives any maximum of the density on a bond between two like atoms of a non-metal or metalloid to those atoms.", "Electrons between the atoms, as in an electride, count as an atom's unless the density has a maximum there."], "caution": "The crystal's structure or ground state is in some doubt; see the notes after the results.", "values": {"mean_charges_e": {"Pd": -0.19, "Ge": 0.56}, "mean_basin_volumes_Å3": {"Pd": 15.5, "Ge": 12.9}}, "structure": {"cell": {"a": 5.444, "c": 8.036}, "sites": [["Pd", "4a", 0, 0, 0.25], ["Pd", "8h", 0.1896, 0.6896, 0], ["Ge", "4b", 0, 0.5, 0.25]], "relaxed_in": "r²SCAN", "starting_structure": "a calculated one, made by putting other elements into a structure from the Materials Project or the Crystallography Open Database and relaxing it with the learned potential PET-OMat"}, "ground_state": {"method": "r²SCAN", "program": "our DFT code", "energy_above_hull_meV_per_atom": 21, "magnetic_order": "none"}, "notes_on_the_results": {"notes": ["The remaining notes are on the crystal's structure and ground state.", "The crystal lies 21 meV per atom above another structure of this formula, one built by analogy with a form of Pd₃Si, in space group Pnma."]}, "run_times": {"this_property": ["Our DFT code, r²SCAN single point with Bader charges (8 atoms, 9×9×9 k-mesh): 24 s on 4 vCPUs (AMD EPYC)."]}}